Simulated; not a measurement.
{"formula": "BaNiZn2Ga", "space_group": "P4/mmm", "property": "magnetic ground state among collinear orders", "method": {"name": "r²SCAN", "program": "dft", "known_error": "On metals of V to Ni other than oxides and halides in our tests, it told rightly whether a magnet has a net moment or is an antiferromagnet in 82 of 96, made strong magnets' net moments 14% too large on average, and gave moments to 13 of 22 that have no magnetic order. Its competing phases and elements may have used any of our builds. Put on one zero, their energies agreed within 0.13 meV per atom in nine of ten, but about one magnetic run in fifty ended in another state."}, "notes": ["The moments are spins alone, and a site's is that within a sphere whose radius is about 0.4 of its atom's shortest bond.", "Moments that are too large can reverse the polarisation's sign, as they do in iron.", "In our tests r²SCAN made most magnetic metals' net moments too large, a few by over half. A weak moment can be several times too large, and even a large one may not be real."], "caution": "Some of these results are doubtful; see the notes after them.", "values": {"magnetic_order": "ferromagnetic", "kind_of_order_is_decided_in_this_method": true, "net_moment_μB_per_formula_unit": 0.51, "magnetisation_T": 0.057, "site_moments_μB": {"Ba": 0.08, "Ni": 0.12}, "spin_polarisation_at_fermi_level_percent": -11, "list_of_orders": [{"order": "parallel spins", "energy_meV_per_magnetic_atom": -3.8}, {"order": "no moments", "energy_meV_per_magnetic_atom": 0}]}, "structure": {"cell": {"a": 4.758, "c": 4.625}, "sites": [["Ba", "1a", 0, 0, 0], ["Ni", "1d", 0.5, 0.5, 0.5], ["Zn", "2e", 0, 0.5, 0.5], ["Ga", "1c", 0.5, 0.5, 0]], "relaxed_in": "r²SCAN", "starting_structure": "a calculated one from the Alexandria database"}, "ground_state": {"method": "r²SCAN", "program": "dft", "energy_above_hull_meV_per_atom": 75}, "notes_on_the_results": {"notes": ["By their coarse meshes of k-points, the list's energies can be several meV off.", "The polarisation is averaged over about 0.1 eV, and is negative since it favours the minority spin.", "DFT often gives a metal weak moments that the real one lacks, so this one's may not be real.", "This is the lowest state found from seven collinear starts. The list's distances and energies, per Ni, are from rougher runs with fewer k-points, on the structure relaxed from parallel spins. With the full k-points, and relaxed only where that promised a gain, the best other state lies 9.5 meV per Ni higher. Most of the moment lies outside the spheres of the atoms that count as magnetic, so these energies aren't couplings between those atoms' spins."]}}